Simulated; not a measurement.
{"formula": "Ti2I3Br3", "space_group": "P-62m", "property": "magnetic ground state among collinear orders", "method": {"name": "r²SCAN+U+rVV10 (U = 1.4 eV on Ti)", "program": "dft", "known_error": "On oxides and halides with a U in our tests, it told rightly whether a magnet has a net moment or is an antiferromagnet in 158 of 184, missed measured ordered moments by 0.3 μB on average, and gave an order to 10 of 11 that really have none. Its competing phases and elements may have used any of our builds. Put on one zero, their energies agreed within 0.13 meV per atom in nine of ten, but about one magnetic run in fifty ended in another state."}, "notes": ["The moments are spins alone, and a site's is that within a sphere whose radius is about 0.4 of its atom's shortest bond.", "The values with spin–orbit coupling rest on a further run, with no atom moved and the spins started along c. All the others leave it out.", "In our tests on five chlorides and bromides, the gap in r²SCAN with a U was up to 1.5 eV too narrow.", "A U can give moments to a compound with one d electron that really has none, as it does the metal SrVO₃, and VO₂, whose ions really pair."], "caution": "Some of these results are doubtful; see the notes after them.", "values": {"magnetic_order": "antiferromagnetic", "kind_of_order_is_decided_in_this_method": true, "net_moment_μB_per_formula_unit": 0.0, "site_moments_μB": {"Ti": [0.83, -0.83]}, "with_spin_orbit": {"sizes_of_spin_moments_μB": {"Ti": 0.83}}, "without_it_on_the_same_k_points": {"sizes_of_spin_moments_μB": {"Ti": 0.83}}, "list_of_orders": [{"order": "the ground state's order (spins opposed in all of the Ti–Ti pairs at 3.10 Å, all at 3.29 Å and 2/3 at 6.98 Å)", "energy_meV_per_magnetic_atom": -147}, {"order": "spins opposed in all of the Ti–Ti pairs at 3.10 Å, all at 3.29 Å and none at 6.98 Å", "energy_meV_per_magnetic_atom": -146}, {"order": "spins opposed in all of the Ti–Ti pairs at 3.10 Å, none at 3.29 Å and none at 6.98 Å", "energy_meV_per_magnetic_atom": -91}, {"order": "spins opposed in none of the Ti–Ti pairs at 3.10 Å, all at 3.29 Å and 2/3 at 6.98 Å", "energy_meV_per_magnetic_atom": -74}, {"order": "parallel spins", "energy_meV_per_magnetic_atom": 0}]}, "structure": {"cell": {"a": 6.984, "c": 6.396}, "sites": [["Ti", "2e", 0, 0, 0.2574], ["I", "3f", 0.325, 0, 0], ["Br", "3g", 0.7016, 0, 0.5]], "relaxed_in": "r²SCAN+U+rVV10 (U = 1.4 eV on Ti)", "starting_structure": "a calculated one from the Open Quantum Materials Database"}, "ground_state": {"method": "r²SCAN+U+rVV10", "program": "dft", "energy_above_hull_meV_per_atom": 26}, "notes_on_the_results": {"notes": ["By their coarse meshes of k-points, the list's energies can be several meV off.", "Spins are opposed in all of the Ti–Ti pairs at 3.10 Å and in all at 3.29 Å. The spins form alternating (102) layers, 2.8 Å apart.", "This is the lowest state found from 18 collinear starts. The list's distances and energies, per Ti, are from rougher runs with fewer k-points, on one structure close to the final one. With the two compared states relaxed and with the full k-points, this state lies 63 meV per Ti below parallel spins. The list leaves out further states, from −68 up.", "Parallel spins gain 216 meV per Ti over the state without moments, to which they first led, when they are relaxed from the opposed order's symmetrised structure, with the net moment held at 2 μB in the primitive cell. That shifts atoms by up to 0.15 Å, and the gain includes any tilts or other moves that come with it. The comparison of the orders is with that state.", "The electrons with a U may settle in several states, and this is the lowest that a search found in this cell. A run that starts from free atoms' orbitals, with high parallel spins, ends instead in a metal. That lies 48 meV per atom above the lowest state that a search of the orbitals finds, with both on a starting guess that a learned potential had relaxed and DFT hadn't."]}}